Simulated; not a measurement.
{"material": "amorphous Si₃₇Ge₂₇Te₃₆", "nominal_atomic_percent": {"Ge": 27.0, "Si": 37.0, "Te": 36.0}, "how_its_cells_were_made": "A learned potential (a NEP) cooled 6 melts of about 100 atoms (starting temperature 1200 K) at 0.7 K/ps, under 0.3 GPa, and another, PET-MAD, annealed them. VASP, in r²SCAN+rVV10 without spin, then relaxed each glass's atoms and volume at 0 K. The melts were cooled under a load, which was chosen to bring six trial glasses near their measured densities. So fast a quench leaves more disorder than a real glass has, and the composition may really crystallise or unmix.", "cell": "Number 4 of 6. One cell's values scatter about the glass's.", "atoms_in_the_cell": {"Ge": 27, "Si": 37, "Te": 36}, "structure": {"method": "A learned potential's quench, last relaxed in r²SCAN+rVV10 by our DFT code.", "cubic_cell_side_angstrom": 14.012, "positions_angstrom": {"Ge": [[8.0, 5.12, 4.56], [7.85, 13.6, 4.18], [9.04, 1.27, 11.95], [3.2, 11.87, 2.26], [0.44, 7.62, 6.09], [9.15, 9.88, 11.96], [4.17, 6.12, 0.54], [7.72, 3.6, 9.14], [2.15, 1.56, 3.89], [6.56, 1.23, 12.3], [6.06, 3.06, 13.89], [1.83, 12.23, 6.75], [5.69, 11.06, 1.9], [11.64, 4.78, 6.78], [8.0, 5.61, 2.17], [5.13, 13.13, 12.64], [12.42, 1.85, 10.77], [4.43, 10.88, 9.44], [4.9, 6.82, 4.12], [3.04, 0.26, 11.51], [3.25, 4.96, 4.85], [1.74, 3.42, 13.57], [13.57, 11.79, 0.22], [9.73, 3.62, 5.52], [4.08, 5.75, 8.91], [2.52, 9.39, 9.05], [4.97, 9.51, 11.62]], "Si": [[7.03, 8.59, 12.69], [12.74, 4.75, 2.07], [8.16, 3.87, 0.6], [10.4, 2.2, 3.63], [0.21, 1.22, 2.45], [12.86, 9.55, 8.16], [7.27, 0.71, 2.15], [5.14, 4.95, 12.72], [7.6, 12.09, 7.51], [0.17, 1.72, 0.14], [9.8, 6.99, 1.48], [12.19, 4.74, 13.81], [0.93, 5.66, 4.7], [2.47, 2.65, 11.41], [13.51, 3.85, 5.35], [5.99, 6.82, 1.94], [0.76, 7.29, 0.92], [9.59, 13.82, 10.13], [0.89, 5.52, 2.38], [11.65, 6.7, 2.87], [10.55, 6.38, 13.34], [6.71, 8.92, 1.05], [5.23, 1.83, 1.76], [9.19, 2.03, 1.62], [2.77, 4.39, 1.49], [6.9, 6.31, 12.01], [2.91, 8.19, 0.81], [12.24, 2.5, 13.16], [3.84, 3.13, 3.18], [8.49, 2.3, 7.14], [12.66, 2.81, 3.38], [10.49, 1.12, 13.9], [9.22, 3.49, 10.99], [1.14, 2.26, 5.96], [8.78, 5.06, 12.65], [4.16, 4.12, 10.78], [10.71, 10.37, 8.72]], "Te": [[7.19, 11.05, 4.15], [3.61, 0.15, 0.68], [9.14, 9.4, 1.63], [3.48, 13.42, 4.63], [13.42, 7.11, 8.48], [0.5, 13.78, 12.46], [7.45, 12.67, 0.63], [0.33, 5.74, 12.76], [6.25, 3.14, 4.6], [5.57, 10.66, 7.05], [11.38, 4.3, 10.13], [3.42, 13.35, 8.98], [3.18, 3.46, 7.06], [6.77, 0.39, 6.53], [3.1, 10.31, 13.39], [2.91, 8.25, 6.78], [13.95, 12.74, 2.74], [0.02, 0.2, 6.85], [10.45, 13.76, 4.2], [6.98, 7.31, 5.66], [6.83, 6.13, 9.36], [0.47, 10.86, 9.62], [11.04, 12.68, 13.99], [11.43, 12.1, 10.45], [11.51, 8.38, 12.23], [11.03, 6.98, 5.26], [10.42, 0.94, 8.05], [0.61, 3.08, 9.81], [3.22, 8.82, 3.35], [13.38, 10.05, 5.7], [13.06, 8.74, 2.04], [5.65, 2.2, 9.93], [9.78, 11.14, 6.52], [3.2, 7.56, 10.88], [8.88, 8.86, 9.47], [7.41, 12.58, 9.97]]}}, "density": {"method": "The volume that VASP's r²SCAN+rVV10 gave after the learned potential's quench.", "known_error": "It was about 4% under the measured density in 32 chalcogenide glasses and films.", "g_per_cm3": 4.58}, "thermal_conductivity": {"method": "Calculated by the harmonic theory of Allen and Feldman, in r²SCAN+rVV10 without spin, by our plane-wave PAW DFT code. That relaxed the cell's atoms again at its volume, to 0.003 eV/Å, and found its force constants by perturbation theory, at 300 eV and Γ. They were interpolated to 4×4×4 wavevectors. The long-ranged forces of the Born charges are left out in this cell, where the filled and empty levels at that k-point, which may be a defect's, lie within 0.5 eV, and the levels there are smeared by 0.05 eV. A mode's diffusivity sums its couplings to the others by the heat flux, and we gave that sum's delta function a Gaussian's standard deviation of 0.5 meV, which is four spacings of the lower half of the modes. The modes have Bose–Einstein statistics, and the structure is frozen at every temperature. Anharmonicity, the long free paths of sound waves, any electrons' heat and a film's interfaces are left out.", "known_error": "It usually reads low, and it failed its check on changes. For about 35 chalcogenide glasses and films at room temperature, it gave a median of about 0.75 of the measured value, and 0.6 to 1.15 for eight in ten. Most bulk selenides read about 0.7, as did Ge₂Sb₂Te₅, the best-measured film, while one laboratory's films and two Te-rich glasses mostly read high. It followed the changes among bulk Ge–Ga–Se glasses, but among like tellurides it did worse than assuming none. Other temperatures are unchecked, and many such glasses soften or crystallise below 600 K.", "at_300_k_w_per_m_k": 0.171, "along_x_y_and_z_at_300_k_w_per_m_k": [0.205, 0.146, 0.161], "by_temperature_w_per_m_k": {"100 K": 0.149, "150 K": 0.161, "200 K": 0.166, "250 K": 0.169, "300 K": 0.171, "400 K": 0.173, "500 K": 0.173, "600 K": 0.174}}, "run_times": ["r²SCAN+rVV10 relaxation, perturbation theory and Allen–Feldman sums in our DFT code (100 atoms): 636 s on 16 vCPUs (AMD EPYC)."]}